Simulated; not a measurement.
{"formula": "ScSnNbO6", "space_group": "P4_2nm", "property": "second-order optical susceptibility", "method": {"name": "r²SCAN perturbation theory to third order, for the electrons at low frequency with the ions held", "program": "The DFT code, with our own scripts for the figures over directions", "known_error": "In our tests on 17 crystals with gaps over 1.5 eV in r²SCAN, a main entry was typically 15% from the one measured with infrared light and at worst 3 times it, in NaNO₂, and small entries were far rougher."}, "notes": ["The response has local fields but no excitons, and keeps r²SCAN's own gap, which is about 2.7 eV on its k-mesh, though a mesh can miss the band edges.", "d is half of χ⁽²⁾, in Voigt's notation with x, y and z along a, b and c. Symmetry, and Kleinman's at low frequency, gives the entries that aren't listed, and all change sign in the inverted crystal.", "A powder's d is Kurtz and Perry's root mean square over orientations, which ignores phase matching. The largest d is a size, without its sign.", "Miller's ratio is the powder's d over the cube of the mean linear susceptibility.", "Where a cation has a lone pair, as Pb, Bi and Sn can, r²SCAN can greatly overstate the polar distortion, as it did in PbTiO₃ and Sn₂P₂S₆.", "The values leave out spin–orbit coupling.", "The remaining notes are on the crystal's structure and ground state.", "The gap in r²SCAN is typically 20 to 30% too narrow, by our tests."], "structure": {"cell": {"a": 4.772, "c": 9.456}, "sites": [["Sc", "2a", 0, 0, 0], ["Sn", "2a", 0, 0, 0.3318], ["Nb", "2a", 0, 0, 0.668], ["O", "4c", 0.1896, 0.1896, 0.5033], ["O", "4c", 0.1944, 0.1944, 0.8227], ["O", "4c", 0.2032, 0.2032, 0.1692]], "relaxed_in": "r²SCAN", "starting_structure": "a calculated one from the Alexandria database"}, "values": {"powder_d_pm_per_V": 2.63, "largest_d_with_pump_and_harmonic_polarised_alike_pm_per_V": 3.29, "light_polarised_for_that_d": "at θ = 36° from z, at any φ", "d_pm_per_V": {"d33": -3.1, "d31": -1.96}, "refractive_indices_for_light_polarised": {"across c": 2.151, "along c": 2.28}, "miller_ratio_pm_per_V": 0.047}, "ground_state": {"method": "r²SCAN", "program": "dft", "energy_above_hull_meV_per_atom": 47, "magnetic_order": "none"}, "run_times": {"this_property": ["r²SCAN DFPT Raman tensors and χ⁽²⁾ with their ground state (18 atoms, 75 k-points, further k-points of its own for the field's response): 57 s on 16 vCPUs (AMD EPYC)."]}}